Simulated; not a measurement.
{"formula": "CsRb2SbCl6", "space_group": "R3", "property": "refractive index and optical absorption", "method": {"name": "r²SCAN with spin–orbit coupling, by independent particles, with the shift that would give HSE06's gap without the coupling, and without excitons, local fields or phonons", "program": "dft", "known_error": "In our tests it missed 15 measured gaps of compounds of Tl, Pb or Bi by 0.4 eV on average, mostly too low, and eight refractive indices were 4% too high."}, "notes": ["Each transition is smeared by 0.1 eV, which limits how well an onset is placed.", "The onsets rest on HSE06's gap, which is too narrow in such halides, and leave out excitons, which lower a real edge and so take back part of that error. In our tests on five, that gap lay from 1.5 eV under the measured edge of absorption to 0.3 above it.", "The remaining notes are on the crystal's structure and ground state.", "The gap of a halide in r²SCAN+rVV10 is typically 25 to 35% too narrow, by our tests.", "With spin–orbit coupling a gap in r²SCAN+rVV10 is usually too narrow, so it needn't be nearer the real one than the gap without."], "structure": {"cell": {"a": 8.091, "c": 19.445}, "sites": [["Cs", "3a", 0, 0, 0], ["Rb", "3a", 0, 0, 0.2185], ["Rb", "3a", 0, 0, 0.7338], ["Sb", "3a", 0, 0, 0.5137], ["Cl", "9b", 0.0084, 0.7518, 0.5968], ["Cl", "9b", 0.0624, 0.3536, 0.1111]], "relaxed_in": "r²SCAN+rVV10", "starting_structure": "a calculated one from the Alexandria database"}, "values": {"refractive_index_at_long_wavelengths": 1.73, "electronic_permittivity": 3.0, "refractive_index_at_589_nm": 1.79, "refractive_index_at_589_nm_by_polarisation": {"across c": 1.79, "along c": 1.77}, "birefringence_at_long_wavelengths": 0.023, "birefringence_at_589_nm": 0.025, "abbe_number": 19, "onset_of_direct_absorption_at_1_per_μm_eV": 4.23, "onset_above_band_gap_eV": 0.01, "onset_of_direct_absorption_at_10_per_μm_eV": 4.23, "direct_absorption_at_589_nm_per_μm": 0, "efficiency_of_an_ideal_solar_cell_0.5_μm_thick_by_direct_absorption_percent": 0.0}, "ground_state": {"method": "r²SCAN+rVV10", "program": "dft", "energy_above_hull_meV_per_atom": 61, "magnetic_order": "none"}, "notes_on_the_results": {"notes": ["Every transition is moved up by 0.55 eV, which without the coupling would make the least direct gap 4.54 eV, as in HSE06. The coupling narrows r²SCAN's least direct gap by 0.31 eV, to 3.68 eV, which the shift makes 4.23 eV. It narrows r²SCAN's band gap by 0.30 eV, and the same change turns the 4.52 eV in HSE06 into 4.22 eV.", "Up to 11 eV, the mean ε₂, smoothed by 0.1 eV, has peaks of 3.0 at 4.4 eV, 4.5 at 4.9 eV, 4.5 at 6.3 eV and 5.3 at 6.9 eV.", "Without the coupling, by the same functional and shift, absorption would reach 1 per μm at 4.54 eV, which is 0.02 eV above its band gap of 4.52 eV; the index at 589 nm would be 1.78; the Abbe number would be 19.4; a film's efficiency would be 0.0%."]}, "run_times": {"this_property": ["r²SCAN single point, 2 runs (10 atoms): 8 s (3×3×3 k-mesh) and 31 s (5×5×5 k-mesh) on 4 vCPUs (Intel Xeon).", "r²SCAN single point with band energies, 2 runs (10 atoms, 3×3×3 k-mesh): 24 s (bands at 48 k-points) and 32 s (bands at 26 k-points) on 4 vCPUs (Intel Xeon).", "HSE06 single point with band energies (10 atoms, 16 k-points, bands at 3 k-points): 26 s on 16 vCPUs (Intel Xeon).", "r²SCAN+SOC single point with band energies (10 atoms, 3×3×3 k-mesh, with a search for the band edges over many further k-points): 16 s on 16 vCPUs (Intel Xeon).", "r²SCAN+SOC single point with independent-particle optics (10 atoms, 4×4×4 k-mesh, 12×12×12 k-mesh for the optics, 210 bands): 9.9 min on 16 vCPUs (Intel Xeon).", "r²SCAN single point with independent-particle optics (10 atoms, 4×4×4 k-mesh, 12×12×12 k-mesh for the optics, 105 bands): 1.8 min on 16 vCPUs (Intel Xeon).", "r²SCAN single point with independent-particle optics (10 atoms, 4×4×4 k-mesh, 105 bands, k·p interpolation between the k-points): 37 s on 4 vCPUs (Intel Xeon).", "Together these used 3.5 vCPU-hours."]}}